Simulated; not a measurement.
{"formula": "AlCrTe4", "space_group": "P2/m", "property": "plasma frequency and Fermi velocity", "method": {"name": "r²SCAN+rVV10", "program": "The DFT code and BoltzTraP2 26.3.1", "known_error": "In our tests on 28 metals, its plasma frequencies missed the measured ones by 13% in the median and were mostly too high, most of all in the magnets Fe and FeSn, at 1.7 and 2.6 times the measured."}, "notes": ["BoltzTraP2 interpolated the bands from 1302 irreducible k-points. The sums over the Fermi surface are at 300 K, without spin–orbit coupling. The plasma frequency is Drude's, unscreened. All electrons are taken to have one mean free path λ, which isn't calculated. Correlations that make electrons heavier are left out.", "These are the figures of the magnetic order that is given, and can change much with that order.", "The remaining notes are on the crystal's structure and ground state.", "r²SCAN+rVV10 can give a metal moments that are too large, or that the real one lacks, and can choose the wrong order."], "caution": "The crystal's structure or ground state is in some doubt; see the notes after the results.", "values": {"plasma_frequency_eV": 3.07, "rms_fermi_velocity_1e5_m_per_s": 3.93, "resistivity_times_mean_free_path_1e-16_ohm_m2": 21.7, "lowest_plasma_frequency_eV": 2.43, "highest_plasma_frequency_eV": 3.74, "resistivity_times_mean_free_path_along_best_axis_1e-16_ohm_m2": 15.0, "resistivity_times_mean_free_path_along_worst_axis_1e-16_ohm_m2": 33.6}, "structure": {"cell": {"a": 6.608, "b": 3.807, "c": 6.874, "beta": 109.87}, "sites": [["Al", "1a", 0, 0, 0], ["Cr", "1f", 0, 0.5, 0.5], ["Te", "2m", 0.2474, 0, 0.748], ["Te", "2n", 0.2552, 0.5, 0.2666]], "relaxed_in": "r²SCAN+rVV10", "starting_structure": "a calculated one from the Alexandria database"}, "ground_state": {"method": "r²SCAN+rVV10", "program": "dft", "energy_above_hull_meV_per_atom": 106, "magnetic_order": "antiferromagnetic"}, "notes_on_the_results": {"notes": ["The plasma frequency is 3.74 eV along b, 2.89 at 11° from [101] and 2.43 at 9° from [10−1], with a root mean square of 3.07. On their own k-mesh, these sums have 0.63 states per eV and atom at the Fermi level.", "The resistivity times λ is 15.0 × 10⁻¹⁶ Ω m² along b, 24.0 at 10° from [101] and 33.6 at 8° from [10−1], with a harmonic mean of 21.7.", "The remaining notes are on the crystal's structure and ground state.", "Started from a learned potential's guess instead, DFT relaxes the crystal into another form, with space group P2/m and 27.56 Å³ per atom, which is 14 meV per atom lower, and which the energy above the hull doesn't count."]}, "run_times": {"this_property": ["r²SCAN+rVV10 single point with band energies, 8 runs (12 atoms, 270 k-points, spin-polarised): from 31 s (bands at 70 k-points) to 77 s (bands at 651 k-points) on 16 vCPUs (AMD EPYC), summing to 6.7 min.", "BoltzTraP2, band interpolation and Boltzmann transport, 4 runs (12 atoms, 16 bands): from 4 s (70 irreducible k-points) to 10 s (1,302 irreducible k-points) on 4 vCPUs (Intel Xeon), summing to 22 s.", "Together these used 1.8 vCPU-hours."]}}